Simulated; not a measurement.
{"formula": "La2IrCu", "space_group": "P4/mmm", "property": "electric field gradients and quadrupole couplings", "method": {"name": "r²SCAN", "program": "dft", "known_error": "These runs use's own PAW data, which differ from the ground state's."}, "notes": ["The gradients are for atoms at rest. Vzz is the tensor's principal value of largest size. A coupling is the size of eQVzz/h, for the isotope's tabulated quadrupole moment Q (Stone, IAEA, INDC(NDS)-0833, 2021).", "Spin–orbit coupling is left out, which can move the gradients at and beside Ir. In our tests it moved some heavy elements' by next to nothing, and Bi's in Bi₂Se₃ by over half."], "caution": "Some of these results are doubtful; see the notes after them.", "values": {"sites": {"La": {"Vzz_1e21_V_per_m2": 0.37, "asymmetry": 0.0, "isotope": "139La", "quadrupole_coupling_size_MHz": 1.83, "highest_NQR_line_MHz": 0.392}, "Ir": {"Vzz_1e21_V_per_m2": -2.2, "asymmetry": 0.0, "Vzz_axis": "along c", "isotope": "191Ir", "quadrupole_coupling_size_MHz": 43.4, "highest_NQR_line_MHz": 21.7}, "Cu": {"Vzz_1e21_V_per_m2": 0.51, "asymmetry": 0.0, "isotope": "63Cu", "quadrupole_coupling_size_MHz": 2.7, "highest_NQR_line_MHz": 1.35}}}, "structure": {"cell": {"a": 3.622, "c": 7.259}, "sites": [["La", "2g", 0, 0, 0.2371], ["Ir", "1c", 0.5, 0.5, 0], ["Cu", "1d", 0.5, 0.5, 0.5]], "relaxed_in": "r²SCAN", "starting_structure": "a guess, made by putting other elements into a known structure and scaling its cell"}, "ground_state": {"method": "r²SCAN", "program": "dft", "energy_above_hull_meV_per_atom": 133, "magnetic_order": "none"}, "notes_on_the_results": {"notes": ["By Löwdin's projections in the DFT code, Ir's d orbitals hold 8.13 electrons, and dxy + dx²−y² − (dxz + dyz)/2 − dz² is +0.03, with z along the axis of Vzz. These counts move charge from anions to cations, so they compare only between sites with like neighbours, and to about 0.03 electron. A positive imbalance makes Vzz more positive, but uneven p orbitals, which aren't counted, often outweigh it.", "The gradient at Ir is less sure than the known error says.", "At La and Cu, a coarser mesh of k-points may change the gradient by up to a quarter, or by 0.04 × 10²¹ V/m² where it is small.", "The remaining notes are on the crystal's structure and ground state.", "Another structure of this formula, one from OQMD in space group P2_1/m, lies 132 meV per atom below the crystal."]}, "run_times": {"this_property": ["r²SCAN single point with electric field gradients (4 atoms, 10,580 k-points): 85 s on 4 vCPUs (Intel Xeon).", "r²SCAN single point with electric field gradients on a coarser k-mesh as a check (4 atoms, 4,096 k-points): 42 s on 4 vCPUs (Intel Xeon).", "r²SCAN single point (4 atoms, 2,250 k-points): 33 s on 4 vCPUs (Intel Xeon).", "Together these used 11 vCPU-minutes."]}}